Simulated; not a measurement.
{"formula": "Ce3Au3Sb4", "space_group": "I-43d", "property": "Bader charges", "method": {"name": "r²SCAN+rVV10, with Bader's analysis of the density", "program": "our DFT code", "known_error": "In our tests on over 100 crystals, our DFT code's and VASP's mean charges of an element differed by 0.01 e in the median, and by about 0.3 e at most, in perchlorates, where our DFT code's match a calculation with all the electrons."}, "notes": ["A Bader charge is not an oxidation state: in a salt it's usually smaller, and in an alloy it also counts how the atoms share the space.", "Our own script averages the atoms' charges, and gives any maximum of the density on a bond between two like atoms of a non-metal or metalloid to those atoms.", "The values leave out spin–orbit coupling.", "The remaining notes are on the crystal's structure and ground state.", "r²SCAN leaves the 4f electron of trivalent Ce at the Fermi level, which can make an insulator a metal. A partly filled 4f shell has several states in r²SCAN, and a calculation can end in one that is up to 0.1 eV per atom above the lowest.", "In our tests on intermetallic compounds and pnictides of trivalent Ce, HSE06 narrowed the gap in over a third, and widened it in most others. So the gap in r²SCAN+rVV10 can be too wide as well as too narrow.", "r²SCAN+rVV10 can choose the wrong magnetic order, or give one to a crystal that really has none."], "caution": "The crystal's structure or ground state is in some doubt; see the notes after the results.", "values": {"mean_charges_e": {"Ce": 1.6, "Au": -1.02, "Sb": -0.44}, "mean_basin_volumes_Å3": {"Ce": 21.3, "Au": 24.5, "Sb": 29.7}}, "structure": {"cell": {"a": 10.081}, "sites": [["Ce", "12a", 0.375, 0, 0.25], ["Au", "12b", 0.875, 0, 0.25], ["Sb", "16c", 0.0854, 0.0854, 0.0854]], "relaxed_in": "r²SCAN+rVV10", "starting_structure": "a calculated one from the Open Quantum Materials Database"}, "ground_state": {"method": "r²SCAN+rVV10", "program": "our DFT code", "energy_above_hull_meV_per_atom": 0, "magnetic_order": "ferrimagnetic", "kind_of_order_is_decided_in_this_method": false}, "notes_on_the_results": {"notes": ["The remaining notes are on the crystal's structure and ground state.", "The magnetic order is undecided, since the states that were compared may fill their orbitals differently.", "The ground state's band edges weren't searched for again with spin–orbit coupling, so its gap with that may be too wide."]}, "run_times": {"this_property": ["Our DFT code, r²SCAN+rVV10 single point with Bader charges, with its SCF unconverged (20 atoms, 128 k-points, spin-polarised): 21 min on 16 vCPUs (AMD EPYC).", "Our DFT code, r²SCAN+rVV10 single point with Bader charges (20 atoms, 128 k-points, spin-polarised): 54 min on 32 vCPUs (AMD EPYC).", "Together these used 34 vCPU-hours."]}}